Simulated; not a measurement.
{"series": "Guests making the same hops into vacancies of amorphous Ru₃₇Ta₃₇N₂₆, in which only the guest changes", "guest": "Mg", "host": "amorphous Ru₃₇Ta₃₇N₂₆", "what": "One Mg atom on a site of Ru or Ta, hopping into a vacancy of that site's element beside it. A real glass needn't diffuse by vacancies, which can close up, above all when it's warm.", "method": "Plane-wave PAW DFT in our DFT code, in neutral cells at the host's own lattice, with a Gaussian smearing of 0.1 eV and no vibrational terms. r²SCAN relaxed the atoms to about 0.025 eV/Å, and ran climbing-image elastic bands to 0.06, at the one k-point (¼, ¼, ¼) and without the program's default test that a top has only one unstable direction. Its energies are single points with a search for lower electronic states, on a shifted 2×2×2 mesh, with a smooth cutoff centred on 510 eV, and are extrapolated to no smearing. PBEsol and RPBE have the same structures, scaled to the host's volume in that functional, with no relaxation or search of their own, so a very low barrier can come out negative. They start from r²SCAN's state, or for a foreign guest from V to Ni afresh, with a moment on it.", "search": "The learned potential PET-MAD-S 1.6 tried 24 random vacancies, each with up to three of its nearest like atoms. 21 stayed open at both ends of a hop with a barrier, and each took its easiest such hop. r²SCAN ran 12 of them for the host's own atom, and these are among those that it confirmed. So they aren't a fair sample of all its sites, and probably favour that atom over a guest. A guest starts from that atom's band. The potential also relaxed three bowed paths for it, and r²SCAN ran the lowest that went another way, if that was about as low. Other neighbours' hops, and the vacancy's way back round the guest, weren't tried.", "definitions": "The substitution energy is that of exchanging a host atom for the guest, with both elements as reservoirs. It and the binding count from any lower state to which the host relaxed once its atom was put back (host_settled_by_eV). A vacancy's formation energy is against its own element too. The binding is positive where the guest makes the vacancy cheaper to form. The barrier is the path's top over its start. The activation over the host's own atom is the guest's barrier, less that atom's on the same hop and less the binding. An element's reference is its crystal, relaxed in each functional: hexagonal close-packed Mg; hexagonal close-packed Ru; body-centred cubic Ta. A rate is (kT/h) exp(−barrier/kT), with that prefactor assumed, for a guest that is already at the start. It ignores the hop back, and so is no rate of diffusion. Neighbours lie within 0.45 Å of the sum of the two covalent radii. Charges and volumes are Bader's, and are null where the program warned of unstable basins at or beside the guest, and for Be, whose charges proved erratic. Moments are Hirshfeld's, and in a host that is otherwise no magnet a small one on the cell alone may be an artefact. atoms_near lists those within 3.6 Å of the guest, by their x, y and z from it in Å. band is at the one k-point, and gives each image's distance of the guest from its start in Å, and its energy in eV. Of the other bands, an unfinished one was usually stopped as too high, so its top is no saddle, and one to no well ends under 0.05 eV below its top. band's_warnings are the program's own codes. estimated_change_at_a_relaxed_volume_eV comes from the pressures and the bulk modulus, and isn't included in any value.", "lab_check": "This sort of host hasn't been checked. In metallic glasses, changes between guests in the main method's mean activation over the host's own atom missed those in measured activation energies of diffusion by 105% of their size.", "known_errors": "Sites differ, and one guest's barriers in one host scatter by a median 60% of their mean. A missed path leaves a barrier too high. Twice as many bowed paths from another seed moved 48 barriers by a mean of 0.000 eV (0.0% of their mean size). Going from the one k-point to the mesh moved 1309 barriers of voids and vacancies by a mean of 0.05 eV (5% of their mean size), and a 3×3×3 mesh then moved 16 voids' barriers by a mean of 0.02 eV (1% of their mean size). VASP's r²SCAN, on the same structures, differed from 23 barriers by a mean of 0.005 eV (0.5% of their mean size). The test of a top's order left 13 voids' barriers unchanged, 12 of them in metallic glasses. Three more, in trial cells of nitrides, gave no comparison, as the repeat found a lower start. No larger cell was tried.", "the_host": {"cells": "3 periodic cells with no surface, chosen from four or five for a low energy and no strong Bragg peak, though so small a cell can be partly ordered or demixed. Learned potentials quenched them from the melt (NEP89, under 1 GPa, at about 40 and 100 K/ps), with springs to keep hot anions from pairing. The learned PET-MAD-S 1.6 annealed each briefly and kept whichever of 540 or more local disturbances, swaps of unlike atoms among them, lowered it, and r²SCAN relaxed it to about zero stress. Such a glass can still settle further, and a deposited film can be more porous, less pure or crystalline.", "atoms_in_a_cell": {"N": 28, "Ru": 40, "Ta": 40}, "in_r²SCAN_without_spin": {"density_g_cm3": 13.24, "one_cell's_rough_bulk_modulus_GPa": 230, "states_at_the_Fermi_level_per_eV_and_atom": 0.48, "mean_Bader_charges_e": {"N": -1.59, "Ru": -0.57, "Ta": 1.68}}}, "over_the_hops": {"on_Ru_sites": {"substitution_energy_eV": {"count": 2, "mean": {"r²SCAN": 0.52, "PBEsol": 0.49, "RPBE": 0.47}, "r²SCAN's_range": [0.31, 0.72], "r²SCAN's_standard_error": 0.2, "methods'_agreement_beyond_0.05_eV": {"on_each_member's_sign": {"agree": 2, "disagree": 0}, "on_each_pair's_order": {"agree": 1, "disagree": 0}}}, "binding_to_the_vacancy_eV": {"count": 1, "mean": {"r²SCAN": 0.21, "PBEsol": -0.14, "RPBE": 0.08}, "methods'_agreement_beyond_0.05_eV": {"on_each_member's_sign": {"agree": 0, "disagree": 1}}}, "barrier_eV": null, "activation_over_the_host's_own_atom_eV": null}, "on_Ta_sites": {"substitution_energy_eV": {"count": 2, "mean": {"r²SCAN": 0.97, "PBEsol": 1.2, "RPBE": 0.96}, "r²SCAN's_range": [0.92, 1.01], "r²SCAN's_standard_error": 0.05, "methods'_agreement_beyond_0.05_eV": {"on_each_member's_sign": {"agree": 2, "disagree": 0}, "on_each_pair's_order": {"agree": 1, "disagree": 0}}}, "binding_to_the_vacancy_eV": {"count": 2, "mean": {"r²SCAN": -0.16, "PBEsol": -0.03, "RPBE": -0.1}, "r²SCAN's_range": [-0.36, 0.04], "r²SCAN's_standard_error": 0.2, "methods'_agreement_beyond_0.05_eV": {"on_each_member's_sign": {"agree": 1, "disagree": 0, "too_close_to_tell": 1}, "on_each_pair's_order": {"agree": 1, "disagree": 0}}}, "barrier_eV": {"count": 2, "mean": {"r²SCAN": 0.49, "PBEsol": 0.53, "RPBE": 0.42}, "r²SCAN's_range": [0.41, 0.57], "r²SCAN's_standard_error": 0.08, "methods'_agreement_beyond_0.05_eV": {"on_each_member's_sign": {"agree": 2, "disagree": 0}, "on_each_pair's_order": {"agree": 1, "disagree": 0}}}, "activation_over_the_host's_own_atom_eV": {"count": 2, "mean": {"r²SCAN": -0.86, "PBEsol": -1.0, "RPBE": -0.98}, "r²SCAN's_range": [-0.94, -0.77], "r²SCAN's_standard_error": 0.09, "methods'_agreement_beyond_0.05_eV": {"on_each_member's_sign": {"agree": 2, "disagree": 0}, "on_each_pair's_order": {"agree": 0, "disagree": 1}}}}}, "hops": [{"hop": 1, "cell": 1, "between_sites_of": "Ru", "no_barrier": "From both sites the guest relaxed to within 1 Å of one place, so it makes no hop between them.", "no_binding": "The guest's places with and without the vacancy are 1.9 Å apart, so the difference between two sites would count as binding.", "doubts": ["At the start, the guest lies over 1 Å from its place in the hop of the host's own atom."], "substitution_energy_eV": {"r²SCAN": 0.72, "PBEsol": 0.8, "RPBE": 0.72}, "barrier_of_the_host's_own_atom_eV": {"r²SCAN": 0.83, "PBEsol": 0.74, "RPBE": 0.73}, "vacancy's_formation_energy_with_no_guest_eV": {"PBEsol": 1.61, "RPBE": 1.44}, "in_r²SCAN": {"with_no_vacancy": {"distance_from_the_site_Å": 0.2, "neighbours": {"Ru": {"count": 8, "shortest_Å": 2.53, "mean_Å": 2.85}, "Ta": {"count": 5, "shortest_Å": 2.72, "mean_Å": 2.91}}, "volume_Å³": 5.0, "moment_μB": 0.0}, "at_the_start": {"neighbours": {"Ru": {"count": 6, "shortest_Å": 2.58, "mean_Å": 2.87}, "Ta": {"count": 6, "shortest_Å": 2.81, "mean_Å": 3.13}}, "volume_Å³": 5.7, "moment_μB": 0.0, "atoms_near": "Ru -1.71 -1.88 -0.46; Ru -1.46 -0.29 2.16; Ru 1.85 0.09 -2.00; Ta 1.11 2.57 -0.21; Ru -0.17 2.31 1.88; Ru -0.07 -2.53 1.68; Ta 2.14 -2.18 -0.16; Ta 0.18 -1.70 -2.60; Ta -0.41 1.38 -2.84; Ta 2.12 -0.51 2.34; Ru 3.24 0.46 0.29; Ta -3.39 0.11 0.42"}}}, {"hop": 2, "cell": 1, "between_sites_of": "Ta", "barrier_eV": {"r²SCAN": 0.57, "PBEsol": 0.66, "RPBE": 0.5}, "end_over_start_eV": {"r²SCAN": 0.23, "PBEsol": 0.15, "RPBE": 0.24}, "substitution_energy_eV": {"r²SCAN": 0.92, "PBEsol": 1.14, "RPBE": 0.92}, "binding_to_the_vacancy_eV": {"r²SCAN": 0.04, "PBEsol": 0.19, "RPBE": 0.06}, "activation_over_the_host's_own_atom_eV": {"r²SCAN": -0.94, "PBEsol": -0.97, "RPBE": -1.13}, "barrier_of_the_host's_own_atom_eV": {"r²SCAN": 1.47, "PBEsol": 1.43, "RPBE": 1.57}, "vacancy's_formation_energy_with_no_guest_eV": {"r²SCAN": 2.0, "PBEsol": 2.26, "RPBE": 1.8}, "log10_of_the_hop's_rate_per_s": {"100 °C": {"r²SCAN": 5.2, "PBEsol": 3.9, "RPBE": 6.1, "spread": 2.2}, "400 °C": {"r²SCAN": 8.9, "PBEsol": 8.2, "RPBE": 9.4, "spread": 1.2}}, "in_r²SCAN": {"with_no_vacancy": {"distance_from_the_site_Å": 0.1, "neighbours": {"N": {"count": 3, "shortest_Å": 2.09, "mean_Å": 2.27}, "Ru": {"count": 5, "shortest_Å": 2.66, "mean_Å": 2.93}, "Ta": {"count": 7, "shortest_Å": 2.84, "mean_Å": 3.12}}, "charge_e": 1.65, "volume_Å³": 5.1, "moment_μB": 0.0}, "at_the_start": {"neighbours": {"N": {"count": 2, "shortest_Å": 2.03, "mean_Å": 2.06}, "Ru": {"count": 5, "shortest_Å": 2.62, "mean_Å": 2.88}, "Ta": {"count": 6, "shortest_Å": 2.88, "mean_Å": 3.13}}, "charge_e": 1.65, "volume_Å³": 5.0, "moment_μB": 0.0, "atoms_near": "N -1.19 -1.61 -0.32; N -1.32 1.53 -0.55; Ru 0.13 2.57 0.52; Ru 1.73 -0.53 -2.11; N 1.08 -2.48 0.69; Ru 0.06 1.82 -2.13; Ta 0.28 -2.53 -1.35; Ru 1.47 -1.07 2.26; Ta 2.70 1.12 0.05; N -2.05 -0.36 2.18; Ta -0.91 -2.38 1.66; Ta -2.30 1.79 1.30; Ru 1.59 1.68 2.37; Ta -0.54 0.42 3.26; Ta 2.99 -1.71 0.12"}, "at_the_top": {"neighbours": {"N": {"count": 2, "shortest_Å": 2.02, "mean_Å": 2.03}, "Ru": {"count": 3, "shortest_Å": 2.57, "mean_Å": 2.68}, "Ta": {"count": 5, "shortest_Å": 2.87, "mean_Å": 3.26}}, "charge_e": 1.64, "volume_Å³": 5.7, "moment_μB": 0.0, "atoms_near": "N -1.57 1.11 0.60; N -0.60 -1.78 0.82; Ru 0.95 2.05 -1.22; Ru 2.40 -0.78 -0.98; Ru 0.73 2.25 1.41; Ta 0.95 -2.71 -0.10; Ta -2.30 -2.17 -0.19; N -2.59 -0.86 -1.76; Ta -1.46 2.93 -0.46; Ta 3.15 0.83 1.17; Ta -1.83 1.59 2.51"}, "moving_most_across_the_top": "the guest", "at_the_end": {"neighbours": {"N": {"count": 3, "shortest_Å": 2.22, "mean_Å": 2.25}, "Ru": {"count": 4, "shortest_Å": 2.52, "mean_Å": 2.88}, "Ta": {"count": 5, "shortest_Å": 2.92, "mean_Å": 3.17}}, "charge_e": 1.66, "volume_Å³": 5.3, "moment_μB": 0.0}, "jump_Å": 2.48, "neighbours_left_behind": 8, "other_atoms_that_moved_over_1_Å": [], "band": [[0.0, 0.0], [0.1, 0.1], [0.2, 0.46], [0.3, 0.48], [0.4, 0.46], [0.8, 0.36], [1.4, 0.55], [2.1, 0.37], [2.4, 0.29], [2.4, 0.26], [2.5, 0.31]], "band's_warnings": ["neb_end_point"], "moved_with_spin": false, "rise_in_the_cell's_pressure_from_start_to_top_GPa": 0.63, "estimated_change_at_a_relaxed_volume_eV": {"barrier": 0.04}}}, {"hop": 3, "cell": 2, "between_sites_of": "Ta", "barrier_eV": {"r²SCAN": 0.41, "PBEsol": 0.4, "RPBE": 0.34}, "end_over_start_eV": {"r²SCAN": -0.1, "PBEsol": -0.15, "RPBE": -0.23}, "substitution_energy_eV": {"r²SCAN": 1.01, "PBEsol": 1.26, "RPBE": 1.01}, "binding_to_the_vacancy_eV": {"r²SCAN": -0.36, "PBEsol": -0.25, "RPBE": -0.26}, "activation_over_the_host's_own_atom_eV": {"r²SCAN": -0.77, "PBEsol": -1.03, "RPBE": -0.83}, "barrier_of_the_host's_own_atom_eV": {"r²SCAN": 1.54, "PBEsol": 1.68, "RPBE": 1.43}, "vacancy's_formation_energy_with_no_guest_eV": {"r²SCAN": 2.91, "PBEsol": 3.19, "RPBE": 2.65}, "log10_of_the_hop's_rate_per_s": {"100 °C": {"r²SCAN": 7.3, "PBEsol": 7.5, "RPBE": 8.3, "spread": 1.0}, "400 °C": {"r²SCAN": 10.1, "PBEsol": 10.2, "RPBE": 10.6, "spread": 0.5}}, "in_r²SCAN": {"with_no_vacancy": {"distance_from_the_site_Å": 0.2, "neighbours": {"N": {"count": 3, "shortest_Å": 2.08, "mean_Å": 2.11}, "Ru": {"count": 3, "shortest_Å": 2.75, "mean_Å": 2.85}, "Ta": {"count": 5, "shortest_Å": 2.99, "mean_Å": 3.08}}, "charge_e": 1.68, "volume_Å³": 5.4, "moment_μB": 0.0}, "at_the_start": {"neighbours": {"N": {"count": 3, "shortest_Å": 2.0, "mean_Å": 2.11}, "Ru": {"count": 3, "shortest_Å": 2.73, "mean_Å": 2.87}, "Ta": {"count": 4, "shortest_Å": 2.99, "mean_Å": 3.14}}, "charge_e": 1.68, "volume_Å³": 5.4, "moment_μB": 0.0, "atoms_near": "N -0.58 -1.79 0.70; N 2.11 -0.32 0.21; N 0.48 1.95 0.89; Ru -0.01 0.15 -2.73; Ru -2.27 0.52 -1.54; Ta 2.44 0.66 -1.60; Ru -1.31 2.80 -0.15; Ta 2.34 1.43 1.51; Ta -2.47 -1.90 0.25; Ta -3.02 1.06 0.84; N -2.71 -0.67 1.99; Ru -1.93 -1.83 -2.39"}, "at_the_top": {"neighbours": {"N": {"count": 2, "shortest_Å": 1.95, "mean_Å": 2.02}, "Ru": {"count": 3, "shortest_Å": 2.55, "mean_Å": 2.84}, "Ta": {"count": 4, "shortest_Å": 2.93, "mean_Å": 3.11}}, "charge_e": 1.66, "volume_Å³": 5.7, "moment_μB": 0.0, "atoms_near": "N -0.89 -1.03 1.40; N 1.85 0.55 0.79; Ru -0.19 1.19 -2.24; Ru -2.38 1.40 -0.89; Ta 2.21 1.62 -1.01; Ta -2.73 -1.08 0.79; Ru -2.24 -0.92 -1.92; N 1.48 -2.69 0.40; Ta -0.20 -2.78 1.45; N 0.29 2.95 1.49; Ta 2.98 -1.07 1.03; Ru 2.05 -0.24 -2.70"}, "moving_most_across_the_top": "the guest", "at_the_end": {"neighbours": {"N": {"count": 2, "shortest_Å": 2.12, "mean_Å": 2.22}, "Ru": {"count": 6, "shortest_Å": 2.72, "mean_Å": 2.89}, "Ta": {"count": 5, "shortest_Å": 2.81, "mean_Å": 3.26}}, "charge_e": 1.64, "volume_Å³": 5.5, "moment_μB": 0.0}, "jump_Å": 2.52, "neighbours_left_behind": 6, "other_atoms_that_moved_over_1_Å": [], "band": [[0.0, 0.0], [0.0, -0.01], [0.8, 0.32], [1.1, 0.38], [1.7, 0.25], [2.1, 0.18], [2.2, 0.13], [2.3, 0.03], [2.5, -0.11]], "moved_with_spin": false, "rise_in_the_cell's_pressure_from_start_to_top_GPa": 0.5, "estimated_change_at_a_relaxed_volume_eV": {"barrier": 0.01}}}, {"hop": 4, "cell": 3, "between_sites_of": "Ru", "no_barrier": "From both sites the guest relaxed to within 1 Å of one place, so it makes no hop between them.", "substitution_energy_eV": {"r²SCAN": 0.31, "PBEsol": 0.17, "RPBE": 0.23}, "binding_to_the_vacancy_eV": {"r²SCAN": 0.21, "PBEsol": -0.14, "RPBE": 0.08}, "barrier_of_the_host's_own_atom_eV": {"r²SCAN": 2.09, "PBEsol": 2.05, "RPBE": 1.98}, "vacancy's_formation_energy_with_no_guest_eV": {"r²SCAN": 0.49, "PBEsol": 0.74, "RPBE": 0.46}, "in_r²SCAN": {"with_no_vacancy": {"distance_from_the_site_Å": 0.4, "neighbours": {"N": {"count": 2, "shortest_Å": 2.31, "mean_Å": 2.42}, "Ru": {"count": 5, "shortest_Å": 2.72, "mean_Å": 3.0}, "Ta": {"count": 8, "shortest_Å": 2.91, "mean_Å": 3.1}}, "charge_e": 1.59, "volume_Å³": 5.5, "moment_μB": 0.0}, "at_the_start": {"neighbours": {"N": {"count": 2, "shortest_Å": 2.03, "mean_Å": 2.05}, "Ru": {"count": 4, "shortest_Å": 2.89, "mean_Å": 2.95}, "Ta": {"count": 7, "shortest_Å": 2.82, "mean_Å": 3.05}}, "charge_e": 1.62, "volume_Å³": 5.2, "moment_μB": 0.0, "atoms_near": "N 0.23 -1.94 -0.55; N 0.81 0.98 -1.65; Ta -2.07 0.14 1.90; Ta 1.10 2.60 -0.35; Ta -1.21 1.53 -2.07; Ru 0.41 1.51 2.43; Ru -1.52 2.37 0.71; Ru -1.19 -1.57 -2.13; Ta 0.58 -1.10 2.64; Ru -3.03 0.29 -0.62; Ta -1.57 -2.77 0.20; Ta 1.55 -1.89 -2.08; N 2.44 -1.51 1.67; Ta 1.33 -3.13 0.80; N -0.38 -2.86 1.97"}}}], "run_times": ["r²SCAN relaxations and elastic bands in our DFT code, for a hop into a vacancy, 4 runs (107 atoms): 36 to 71 s each on one H200.", "searches for lower electronic states, and single points in r²SCAN, PBEsol and RPBE, in our DFT code, 6 runs (107 to 108 atoms): 45 to 153 s each on one H200.", "a search for paths on the learned potential PET-MAD-S 1.6, 4 runs (107 atoms): 53 to 502 s each on 4 vCPUs (Intel Xeon).", "r²SCAN relaxations and elastic bands in our DFT code, for a hop into a vacancy, 4 runs (107 atoms): 31 to 70 s each on one H100.", "searches for lower electronic states, and single points in r²SCAN, PBEsol and RPBE, in our DFT code, 9 runs (107 to 108 atoms): 48 to 170 s each on one H100.", "r²SCAN relaxations in our DFT code, of a guest on the host's site, 4 runs (108 atoms): 236 to 730 s each on 8 vCPUs (AMD EPYC, Intel Xeon).", "r²SCAN relaxation of an element's crystal in our DFT code, 3 runs (1 to 2 atoms): 7 to 12 s each on 8 vCPUs (AMD EPYC).", "PBEsol relaxation of an element's crystal in our DFT code, 3 runs (1 to 2 atoms): 6 to 9 s each on 8 vCPUs (AMD EPYC).", "RPBE relaxation of an element's crystal in our DFT code, 3 runs (1 to 2 atoms): 7 to 9 s each on 8 vCPUs (AMD EPYC)."]}